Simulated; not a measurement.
{"property": "core-level binding energies and their shifts (XPS)", "surface": "hydroxylated monoclinic HfO₂(-111), with 2.3 terminal OH and 2.3 bridging OH per nm²", "species": "What this step leaves on the surface.", "step": "First ligand exchange, on hydroxylated monoclinic HfO₂(-111), with 2.3 terminal OH and 2.3 bridging OH per nm²: SiCl₄ binds at O–H and loses Cl as HCl", "equation": "O–H* + SiCl₄ → O–SiCl₃* + HCl", "notation": "A star marks what is bound to the surface.", "molecules": ["SiCl₄, silicon tetrachloride", "HCl, hydrogen chloride"], "structure_from": "r²SCAN+rVV10 in our DFT code relaxed it, after a search with a learned potential. In that functional the step's energy is -1.31 eV, where a negative one is downhill. That doesn't show that the step occurs, and the product may have lower forms.", "series": ["Core levels after a step on several surfaces: SiCl₄ binds at X–H and loses Cl as HCl, changing the surface", "Core levels after a step on hydroxylated monoclinic HfO₂(-111), with 2.3 terminal OH and 2.3 bridging OH per nm²: MCl₄ binds at O–H and loses Cl as HCl, changing the central atom M", "Core levels after a step on hydroxylated monoclinic HfO₂(-111), with 2.3 terminal OH and 2.3 bridging OH per nm²: SiL₄ binds at O–H and loses L as HL, changing the ligand L", "Core levels after a step on hydroxylated monoclinic HfO₂(-111), with 2.3 terminal OH and 2.3 bridging OH per nm²: a precursor of Si binds at O–H and loses Cl as HCl, changing the rest of the precursor", "Core levels after a step on hydroxylated monoclinic HfO₂(-111), with 2.3 terminal OH and 2.3 bridging OH per nm²: SiCl₄ loses one Cl after another, the first as it arrives from the gas, changing the number of ligands already lost"], "slab": "The slab was cut from the bulk crystal, with 3 trilayers, of which the lowest is held. Water was split on it, at places that were sought with the learned potential PET-MAD and ranked in r²SCAN+rVV10. Its back has the same ending, which is held too. Here its cell has 78 O, 36 Hf, 11 H, Si and 3 Cl in all, on 1.31 nm², which makes 0.76 of the added species per nm². A terminal OH can lean over to bridge two Hf at almost no change of energy, so an adsorbate can move it. On the like face of ZrO₂ every OH is bridging.", "definition": "A binding energy is the energy that takes one electron out of that atom's core shell, with the other electrons relaxed and the nuclei held, as in the main line of an X-ray photoelectron spectrum (XPS). It counts from the clean face's vacuum level, with the substrate's own lines held where they are on the clean face, as spectra are aligned in practice. A measured spectrum counts from the sample's Fermi level, and so lies several eV lower, so it's the distances between the lines here, the substrate's included, that compare with one. A shift is this line less the other, so that a positive one is a higher binding energy. Its initial-state part is the change in the depth of the shell's Kohn–Sham level without a hole, and its final-state part is the rest, which is negative where the hole is better screened. Satellites, multiplets and vibrations are left out.", "method": "Plane-wave PAW DFT in VASP 6.6.1, in r²SCAN, HSE06 and PBEsol, all on that one structure, with a cutoff of 450 eV, real-space projectors, Gaussian smearing of 0.05 eV, the Γ point, and the Coulomb kernel cut off across the vacuum. The PAW files are O, Hf_sv_GW, H, Si_GW and Cl_GW. Each energy is the difference of two self-consistent total energies, with and without the hole (ΔSCF). The hole is spherical and has no spin, and the rest of the core is frozen. The runs have no spin. The electron leaves the slab. Our own classical correction turns the thin slab, with a hole in every cell, into a thick solid with one hole. It treats the hole as a charge in a layered dielectric (after Komsa and Pasquarello, Phys. Rev. Lett. 110, 095505, 2013), whose permittivity is the slab's own answer to a field in r²SCAN. With a hole the bands' fillings are held, with few or no empty bands, so VASP's warnings of too few bands and of their order are expected. The energy is minimised until a step gains under 3 meV, or for at most 16 steps (twice, if those still gain over 30), in PBEsol from the ground state's orbitals, and then in each other functional from the last one's. That aims at the state which grows out of the ground state, though where the hole pulls an empty level down, electrons can drift into it. Charges are Bader's, from critic2, and count the hole's own. They're only a rough guide to a shift, since a hole makes its atom's basin swell, and the border between two atoms of one element moves easily. So a species' gain of Bader electrons overstates what the hole draws from the slab, most of all where its atom is bonded to the surface. A bond here is a distance within about 0.4 Å of the sum of two covalent radii. For H that is 0.3 Å, so a line's fragment may be named without an H that bridges to the surface.", "scale": "The calculation gives only differences, so each functional is made to match one measured line of each element, which no shift depends on: Si 2p3/2 at 107.1 eV in SiH4 gas (our estimate from the 107.3 eV that Ozaki et al., 2016 give for Si 2p, which we take for the doublet's centre); Cl 2p3/2 at 207.39 eV in HCl gas (as given by Beach, 1985); Hf 4f7/2 at 14.2 eV from the Fermi level in hafnium (as given by the X-Ray Data Booklet), with HSE06 made to match r²SCAN on HfCl4 gas instead; O 1s at 539.9 eV in H2O gas (as given by Ozaki et al., 2016). ", "known_errors": "Our lab check was on OH, water and small molecules on oxides, half of them on TiO₂. r²SCAN missed 14 measured shifts between two lines of one element in one sample by 0.30 eV on average, or 11% of their mean size (HSE06 by 0.31 eV and PBEsol by 0.29 eV), and by 1.1 at most, and had the right sign in 14 of the 14 of 0.2 eV or more. It missed 4 distances between lines of unlike elements by 0.34 eV on average, or 0.16% (HSE06 by 0.26 eV and PBEsol by 0.53 eV), and by 0.5 at most. That met our own marks. It had no case like this one, with such a species on this sort of substrate, so these values' errors may be larger. A transition metal's own line in a compound is less sure: r²SCAN missed 6 measured shifts of Ti, Cr, Fe and Co between gases by 0.45 eV on average, or 18% (HSE06 by 0.30 eV). The scale of Hf is set in a metallic crystal, and carries over to other materials less well. On such scales r²SCAN's binding energies of gases were off from measurements by -0.1 to +0.1 eV for Sn, -1.2 to -0.3 eV for Ti, -1.1 to -0.3 eV for Cr, +0.3 to +0.4 eV for Fe and +0.2 to +0.9 eV for Co (at most 0.3%), and no other element was tested. A distance between such a line and another element's has that error too, and shifts between like compounds should be surer. On the molecules by which we chose the PAW files, r²SCAN's shifts differed on average from those of all-electron PySCF, whose whole core relaxes, by 0.18 eV for Si (7%; 6 molecules; 0.11 eV in the final-state part alone), 0.09 eV for Cl (3%; 7 molecules; 0.03 eV in the final-state part alone), 0.04 eV for Hf (2%; 3 molecules; 0.25 eV in the final-state part alone) and 0.03 eV for O (2%; 8 molecules; 0.05 eV in the final-state part alone). In tests on a few insulators and semiconductors, a line moved by 0.03 eV on average and 0.16 at most with the holes twice as far apart, at the same coverage (21 holes, in PBEsol); by 0.03 eV on average and 0.10 at most with a thicker slab (9 holes, in PBEsol); by 0.01 eV on average and 0.08 at most with a finer k-mesh (15 holes, in PBEsol); by 0.03 eV on average and 0.13 at most with a cutoff of 600 eV and exact projectors (9 holes, in r²SCAN). Between our thin slabs of one compound, the distance of the substrate's own lines from each other varies by up to about 0.4 eV (0.7 in SrTiO₃). No shift of a surface species from a free molecule was checked against measurements, and such a one also has the error of the face's vacuum level. The lines are for this coverage, and include the field of the species in the other cells. In three PBEsol tests outside metals, a quarter of the coverage moved a line by 0.14 to 0.37 eV, or 14 to 27% of the species' change to the vacuum level. A line also depends on its structure: bonds 0.02 Å shorter moved one molecule's Hf 4f by 0.22 eV.", "substrate": {"about": "Its own lines are of a hole on one atom near the clean slab's middle, which is only 5 Å under its outermost atoms, moved by their initial-state shifts to the mean of that element's atoms there.", "binding_energy_eV": {"Hf 4f7/2": {"r²SCAN": 21.33, "HSE06": 21.31, "PBEsol": 20.97}, "O 1s": {"r²SCAN": 535.2, "HSE06": 535.2, "PBEsol": 535.35}}, "standard_deviation_of_those_atoms'_levels_in_r²SCAN_eV": {"Hf": 0.05, "O": 0.21}, "electronic_permittivity_in_the_slab's_middle_in_r²SCAN": 4.5, "change_of_the_vacuum_level_from_the_clean_face's_in_r²SCAN_eV": 0.79}, "lines": [{"line": "Si 2p3/2", "atom": "Si1", "which_is": "Si in Cl3Si, bonded to 3 Cl, and to 2 O of the surface", "atoms_like_it_with_itself": 1, "bond_lengths_ang": {"Cl": [2.12, 2.17, 2.19], "surface O": [1.63, 1.8]}, "height_over_the_clean_face's_outermost_heavy_atom_ang": 0.6, "binding_energy_eV": {"r²SCAN": 107.69, "HSE06": 107.79, "PBEsol": 107.46}, "shifts": [{"from": "free SiCl4's Si bonded to 4 Cl", "eV": {"r²SCAN": -2.51, "HSE06": -2.49, "PBEsol": -2.53}, "initial-state_part_in_r²SCAN_eV": -1.25, "final-state_part_in_r²SCAN_eV": -1.26}], "in_r²SCAN": {"bader_charge_without_and_with_the_hole_e": [3.0, 2.58], "species'_gain_of_bader_electrons_with_the_hole": 0.47, "correction_for_the_hole's_images_already_included_eV": 2.63}}, {"line": "Cl 2p3/2", "atom": "Cl2", "which_is": "Cl in Cl3Si, bonded to Si, and to Hf of the surface", "atoms_like_it_with_itself": 2, "bond_lengths_ang": {"Si": [2.17], "surface Hf": [2.7]}, "height_over_the_clean_face's_outermost_heavy_atom_ang": 0.8, "binding_energy_eV": {"r²SCAN": 204.41, "HSE06": 204.42, "PBEsol": 204.38}, "shifts": [{"from": "free SiCl4's Cl bonded to Si", "eV": {"r²SCAN": -2.31, "HSE06": -2.3, "PBEsol": -2.31}, "initial-state_part_in_r²SCAN_eV": -0.8, "final-state_part_in_r²SCAN_eV": -1.51}], "in_r²SCAN": {"bader_charge_without_and_with_the_hole_e": [-0.72, 0.0], "species'_gain_of_bader_electrons_with_the_hole": 0.2, "range_of_the_like_atoms'_initial-state_shifts_from_this_one_eV": [0.0, 0.19], "correction_for_the_hole's_images_already_included_eV": 2.63}}, {"line": "Cl 2p3/2", "atom": "Cl3", "which_is": "Cl in Cl3Si, bonded to Si", "atoms_like_it_with_itself": 1, "bond_lengths_ang": {"Si": [2.12]}, "height_over_the_clean_face's_outermost_heavy_atom_ang": 2.7, "binding_energy_eV": {"r²SCAN": 203.44, "HSE06": 203.45, "PBEsol": 203.49}, "shifts": [{"from": "free SiCl4's Cl bonded to Si", "eV": {"r²SCAN": -3.27, "HSE06": -3.27, "PBEsol": -3.21}, "initial-state_part_in_r²SCAN_eV": -2.1, "final-state_part_in_r²SCAN_eV": -1.17}], "in_r²SCAN": {"bader_charge_without_and_with_the_hole_e": [-0.74, 0.03], "species'_gain_of_bader_electrons_with_the_hole": 0.18, "correction_for_the_hole's_images_already_included_eV": 2.87}}, {"line": "Hf 4f7/2", "atom": "Hf4", "which_is": "surface Hf bonded to 6 O, and to Cl of the species", "atoms_like_it_with_itself": 2, "bond_lengths_ang": {"O": [2.0, 2.05, 2.14, 2.14, 2.2, 2.29], "species Cl": [2.65]}, "height_over_the_clean_face's_outermost_heavy_atom_ang": -1.6, "binding_energy_eV": {"r²SCAN": 21.57, "HSE06": 21.58, "PBEsol": 21.19}, "shifts": [{"from": "the substrate's own line", "eV": {"r²SCAN": 0.25, "HSE06": 0.27, "PBEsol": 0.22}, "initial-state_part_in_r²SCAN_eV": 0.16, "final-state_part_in_r²SCAN_eV": 0.09}], "in_r²SCAN": {"bader_charge_without_and_with_the_hole_e": [2.64, 2.77], "correction_for_the_hole's_images_already_included_eV": 2.36}}, {"line": "O 1s", "atom": "O5", "which_is": "surface O bonded to 3 Hf, and to Si of the species", "atoms_like_it_with_itself": 1, "bond_lengths_ang": {"Hf": [2.29, 2.31, 2.32], "species Si": [1.8]}, "height_over_the_clean_face's_outermost_heavy_atom_ang": -1.1, "binding_energy_eV": {"r²SCAN": 535.68, "HSE06": 535.7, "PBEsol": 535.78}, "shifts": [{"from": "the substrate's own line", "eV": {"r²SCAN": 0.48, "HSE06": 0.5, "PBEsol": 0.43}, "initial-state_part_in_r²SCAN_eV": 0.21, "final-state_part_in_r²SCAN_eV": 0.27}], "in_r²SCAN": {"bader_charge_without_and_with_the_hole_e": [-1.49, -0.9], "correction_for_the_hole's_images_already_included_eV": 2.43}}, {"line": "O 1s", "atom": "O6", "which_is": "surface O bonded to Hf, and to Si of the species", "atoms_like_it_with_itself": 1, "bond_lengths_ang": {"Hf": [2.05], "species Si": [1.63]}, "hydrogen_bonds": ["accepted from O, 1.90 Å from the H"], "height_over_the_clean_face's_outermost_heavy_atom_ang": 0.0, "binding_energy_eV": {"r²SCAN": 535.35, "HSE06": 535.33, "PBEsol": 535.45}, "shifts": [{"from": "the substrate's own line", "eV": {"r²SCAN": 0.14, "HSE06": 0.14, "PBEsol": 0.1}, "initial-state_part_in_r²SCAN_eV": -0.44, "final-state_part_in_r²SCAN_eV": 0.58}], "in_r²SCAN": {"bader_charge_without_and_with_the_hole_e": [-1.46, -0.85], "correction_for_the_hole's_images_already_included_eV": 2.52}}], "agreement_of_the_functionals": {"shifts_whose_sign_they_agree_on": 6, "shifts_whose_sign_they_disagree_on": 0, "their_mean_span": "0.05 eV, or 3% of the shifts' mean size"}, "clean_face's_top_atoms'_binding_energies_in_r²SCAN_eV": ["O bonded to H and Hf, 0.0 Å deep: 535.96", "Hf bonded to 7 O, 1.9 Å deep: 21.28", "Hf bonded to 7 O, 2.2 Å deep: 21.59", "O bonded to H and 2 Hf, 0.6 Å deep: 536.22", "O bonded to 3 Hf, 1.3 Å deep: 534.75", "O bonded to 3 Hf, 1.2 Å deep: 535.15", "Hf bonded to 6 O, 1.9 Å deep: 21.52", "O bonded to 4 Hf, 2.8 Å deep: 535.51", "O bonded to 3 Hf, 2.0 Å deep: 534.75", "O bonded to 3 Hf, 1.7 Å deep: 535.11", "O bonded to 3 Hf, 3.2 Å deep: 535.19"], "structure": {"about": "In Å, with z along the outward normal. The atoms with lines are numbered, and the rest of the species and the slab's nearest atoms follow.", "cell_ang": [[11.87, 0.0, 0.0], [-4.945, 11.033, 0.0], [0.0, 0.0, 24.0]], "atoms": ["Si1 0.00 0.00 0.00", "Cl2 1.28 -1.73 0.22", "Cl3 -0.53 -0.12 2.05", "Hf4 1.62 2.14 -2.19", "O5 0.64 0.14 -1.68", "O6 -1.51 -0.07 -0.61", "Cl 0.81 2.01 0.33", "H -2.46 -1.72 -0.77", "O 2.85 3.67 -2.59", "O 2.52 1.07 -3.70", "Hf -1.47 0.52 -2.57", "O -0.18 2.06 -3.36", "O 3.36 1.30 -1.27", "O 0.52 4.01 -1.83", "Hf 1.12 -1.98 -2.47", "H 3.86 2.00 -0.79", "O -0.92 -1.42 -3.22", "O -3.42 -0.02 -2.57", "O -2.98 -2.40 -1.24", "O 3.11 -1.35 -2.38", "O -0.16 -3.53 -1.81", "O -2.51 2.35 -2.35", "Hf 4.31 0.25 -2.83", "Hf 1.75 5.51 -2.55", "O 3.91 -3.79 -0.63", "Hf -1.27 3.94 -2.83", "O 1.48 2.66 -5.69", "O 2.20 -3.74 -2.59"]}, "run_times": ["the ground state of a slab in VASP, in PBEsol and then r²SCAN and then HSE06, with its answer to a field (129 atoms): 3,578 s on 16 vCPUs (Intel Xeon).", "a core hole of a slab in VASP, in PBEsol and then r²SCAN and then HSE06, 6 runs (129 atoms): 2,032 to 2,825 s each on 16 vCPUs (AMD EPYC, Intel Xeon)."]}